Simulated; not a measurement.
{"formula": "CaLu2O4", "space_group": "Cmcm", "property": "band gap", "method": {"name": "HSE06, without phonons or spin–orbit coupling, but for the values that name the coupling", "program": "dft"}, "notes": ["The change that spin–orbit coupling makes to the gap is from HSE06 made self-consistent with it.", "Coordinates of k are in the reciprocal axes of the conventional cell."], "structure": {"cell": {"a": 3.231, "b": 10.742, "c": 10.746}, "sites": [["Ca", "4c", 0, 0.1129, 0.25], ["Lu", "8f", 0, 0.3675, 0.074], ["O", "4a", 0, 0, 0], ["O", "4c", 0, 0.4622, 0.25], ["O", "8f", 0, 0.267, 0.6127]], "relaxed_in": "r²SCAN", "starting_structure": "a guess, made by putting other elements into a known structure and scaling its cell"}, "values": {"band_gap_eV": 4.76, "gap_type": "indirect", "valence_top_at": "Γ", "conduction_bottom_at": "zone-boundary point k = (0, 1, 0)", "least_direct_gap_eV": 4.97, "least_direct_gap_at": "zone-boundary point k = (0, 1, 0)", "band_gap_with_spin_orbit_eV": 4.73, "least_direct_gap_with_spin_orbit_eV": 4.95}, "ground_state": {"method": "r²SCAN", "program": "dft", "energy_above_hull_meV_per_atom": 44, "band_gap_eV": 3.48, "magnetic_order": "none"}, "notes_on_the_results": {"notes": ["The remaining notes are on the crystal's structure and ground state.", "Another structure of this formula, a measured one (COD 2002246) in space group Pnma, lies 12 meV per atom below the crystal."], "on_the_method": {"known_error": "In our tests on crystals other than halides to which it gave 4 to 6 eV, HSE06 missed 14 measured band gaps by 0.4 eV on average, nearly always too narrow, and 28 edges of absorption by as much, either way."}}, "run_times": {"this_property": ["HSE06 single point with band energies (14 atoms, 24 k-points, bands at 3 k-points): 20 s on 16 vCPUs (AMD EPYC).", "r²SCAN+SOC single point with band energies (14 atoms, 40 k-points, with a search for the band edges over many further k-points): 22 s on 16 vCPUs (AMD EPYC).", "HSE06+SOC single point (14 atoms, 24 k-points): 1.8 min on 16 vCPUs (AMD EPYC).", "Together these used 39 vCPU-minutes."]}}